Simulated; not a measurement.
{"formula": "K5Pb2S5", "space_group": "C2/m", "property": "phonon spectrum", "method": {"name": "harmonic phonons by finite displacements in r²SCAN+rVV10", "program": "Our DFT code for the forces and phonopy 4.13 for the interpolation, with our own scripts for the force constants and sums", "known_error": "In our tests of r²SCAN, 11 of 136 crystals with a measured structure had an imaginary mode, and in 7 crystals whose lowest mode was at 20i to 73i cm⁻¹, VASP's lay within 9 cm⁻¹ of it."}, "notes": ["The force constants are from frozen waves at 6 distinct wavevectors, on a superlattice that is at least 8 Å across.", "The electrons are smeared by 0.15 eV, which weakens any anomaly that comes from the Fermi surface.", "The zone's boundary is listed only where a wave doubles the cell.", "In a metal an imaginary mode can depend on the functional: in our test on a compound without moments, one of about 70i cm⁻¹ in r²SCAN was a real 75 in PBEsol.", "The k-points can move a metal's low modes far: in our tests a denser mesh raised one by half in one metal, and made a large imaginary one real in another.", "The dispersion's lines are in the reciprocal axes of the conventional cell, and run from Γ up to the wave that doubles the primitive cell. A point with * is interpolated, which is least sure for the lowest branches, and can make a real mode imaginary. On a superlattice under 10 Å across, a low mode with * can be off by half or more, as one was in our test of HfVGe.", "A negative frequency is an imaginary one.", "Wavevectors q are in the reciprocal axes of the conventional cell.", "The vibrations are calculated without spin–orbit coupling, which can shift them with such heavy atoms."], "caution": "Some of these results are doubtful; see the notes after them.", "values": {"has_imaginary_modes": true, "most_imaginary_frequency_cm-1": -110, "most_imaginary_at": "q = (1/2, 1/2, 0)", "highest_frequency_cm-1": 294, "optical_frequencies_at_gamma_cm-1": [34, 36, 42, 52, 53, 68, 71, 73, 90, 91, 98, 106, 109, 113, 113, 118, 120, 135, 142, 145, 146, 146, 147, 162, 166, 168, 172, 181, 183, 190, 198, 261, 294], "frequencies_at_zone_boundary_cm-1": {"q = (1/2, 1/2, 0)": [-110, 31, 41, 43, 49, 62, 69, 71, 81, 82, 85, 91, 92, 101, 103, 109, 110, 114, 122, 122, 127, 130, 134, 142, 144, 149, 154, 158, 161, 170, 178, 180, 189, 199, 258, 264], "q = (1/2, 1/2, 1/2)": [-97, 23, 44, 46, 48, 64, 67, 74, 75, 84, 87, 93, 95, 97, 100, 106, 113, 116, 119, 123, 125, 131, 138, 140, 148, 153, 154, 157, 159, 166, 178, 181, 190, 199, 255, 264], "q = (0, 0, 1/2)": [17, 21, 22, 25, 30, 49, 54, 56, 61, 76, 78, 79, 87, 96, 98, 109, 113, 121, 121, 134, 136, 140, 142, 142, 144, 150, 163, 163, 169, 170, 182, 183, 190, 197, 254, 294], "q = (1, 0, 0)": [18, 36, 37, 41, 44, 53, 56, 56, 61, 67, 76, 82, 84, 90, 91, 101, 103, 109, 114, 125, 131, 142, 145, 148, 148, 154, 160, 161, 165, 169, 175, 183, 194, 207, 257, 292], "q = (1, 0, 1/2)": [27, 33, 33, 39, 44, 54, 58, 61, 62, 66, 67, 82, 86, 88, 97, 102, 109, 109, 120, 121, 125, 136, 145, 148, 150, 155, 160, 162, 169, 170, 181, 183, 183, 211, 263, 288]}, "dispersion_cm-1": {"(ζ, 0, 0)": {"ζ = 0": [0, 0, 0, 34, 36, 42, 52, 53, 68, 71, 73, 90, 91, 98, 106, 109, 113, 113, 118, 120, 135, 142, 145, 146, 146, 147, 162, 166, 168, 172, 181, 183, 190, 198, 261, 294], "ζ = 1/2*": [-50, 16, 38, 39, 44, 45, 49, 56, 62, 69, 70, 83, 89, 95, 102, 103, 104, 111, 119, 122, 128, 130, 136, 146, 147, 152, 161, 166, 166, 172, 182, 196, 198, 204, 261, 292], "ζ = 1": [18, 36, 37, 41, 44, 53, 56, 56, 61, 67, 76, 82, 84, 90, 91, 101, 103, 109, 114, 125, 131, 142, 145, 148, 148, 154, 160, 161, 165, 169, 175, 183, 194, 207, 257, 292]}, "(0, ζ, 0)": {"ζ = 0": [0, 0, 0, 34, 36, 42, 52, 53, 68, 71, 73, 90, 91, 98, 106, 109, 113, 113, 118, 120, 135, 142, 145, 146, 146, 147, 162, 166, 168, 172, 181, 183, 190, 198, 261, 294], "ζ = 1/2*": [-21, -17, 31, 50, 56, 58, 67, 74, 77, 79, 87, 92, 93, 98, 100, 105, 109, 114, 121, 122, 125, 127, 131, 133, 141, 145, 154, 156, 159, 169, 179, 179, 188, 199, 258, 264], "ζ = 1": [18, 36, 37, 41, 44, 53, 56, 56, 61, 67, 76, 82, 84, 90, 91, 101, 103, 109, 114, 125, 131, 142, 145, 148, 148, 154, 160, 161, 165, 169, 175, 183, 194, 207, 257, 292]}, "(0, 0, ζ)": {"ζ = 0": [0, 0, 0, 34, 36, 42, 52, 53, 68, 71, 73, 90, 91, 98, 106, 109, 113, 113, 118, 120, 135, 142, 145, 146, 146, 147, 162, 166, 168, 172, 181, 183, 190, 198, 261, 294], "ζ = 1/4*": [9, 11, 22, 28, 37, 38, 48, 62, 66, 70, 76, 85, 89, 97, 101, 109, 113, 117, 119, 127, 135, 142, 143, 143, 146, 149, 162, 164, 170, 171, 182, 183, 190, 198, 258, 294], "ζ = 1/2": [17, 21, 22, 25, 30, 49, 54, 56, 61, 76, 78, 79, 87, 96, 98, 109, 113, 121, 121, 134, 136, 140, 142, 142, 144, 150, 163, 163, 169, 170, 182, 183, 190, 197, 254, 294]}}, "density_of_states": {"bin_width_cm-1": 20, "percent_of_modes": [1, 6, 8, 11, 12, 11, 13, 10, 11, 8, 1, 0, 2, 2, 1], "percent_imaginary": 2.3}, "mean_frequency_cm-1": null, "zero_point_energy_meV_per_atom": null, "vibrational_entropy_J_per_K_mol_atoms": null, "isochoric_heat_capacity_J_per_K_mol_atoms": null}, "structure": {"cell": {"a": 14.289, "b": 4.493, "c": 12.159, "beta": 109.96}, "sites": [["K", "2a", 0, 0, 0], ["K", "4i", 0.1619, 0, 0.5593], ["K", "4i", 0.245, 0, 0.8595], ["Pb", "4i", 0.4503, 0, 0.703], ["S", "2d", 0, 0.5, 0.5], ["S", "4i", 0.1644, 0, 0.289], ["S", "4i", 0.3969, 0, 0.1095]], "relaxed_in": "r²SCAN+rVV10", "starting_structure": "a calculated one from the Alexandria database"}, "ground_state": {"method": "r²SCAN+rVV10", "program": "our DFT code", "energy_above_hull_meV_per_atom": 45, "magnetic_order": "none"}, "notes_on_the_results": {"notes": ["The imaginary modes weren't calculated again with more k-points, although too few can make one where the bands are steep.", "There are imaginary modes at 2 of the 6 wavevectors that were calculated. The lowest calculated mode is 110i cm⁻¹ at q = (1/2, 1/2, 0). It has 96% of its kinetic energy on S, and moves the atoms mostly along b. S moves furthest. So the crystal, as calculated, would distort at 0 K, unless zero-point motion prevents it. Heat can make such a structure stable, which harmonic phonons can't show.", "The sums over the modes don't count as values, since they need every mode to be real. With every imaginary mode, which is 2.3% of all, taken as a real one of the same size, the sums over the zone give a mean frequency of 120 cm⁻¹, a zero-point energy of 22.4 meV per atom, and at 298 K an entropy of 42.6 and a heat capacity of 24.1 J/(K·mol of atoms). The lowest gap in the spectrum runs from 211 to 251 cm⁻¹."]}, "run_times": {"this_property": ["Our DFT code, r²SCAN+rVV10 single point, 106 runs: from 8 s (12 atoms, 200 k-points) to 2.8 min (24 atoms, 100 k-points) on 16 vCPUs, summing to 73 min.", "phonopy, phonon spectrum and thermal properties from given force constants (12 atoms): 1 s on 4 vCPUs (AMD EPYC).", "phonopy, phonon density of states from given force constants (12 atoms): 2 s on 4 vCPUs (AMD EPYC).", "phonopy, phonon dispersion from given force constants (12 atoms): 2 s on 4 vCPUs (AMD EPYC).", "Together these used 19 vCPU-hours."]}}